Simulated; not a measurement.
{"formula": "Pd3Pt2Ga2", "space_group": "C2/m", "property": "plasma frequency and Fermi velocity", "method": {"name": "r²SCAN", "program": "The DFT code and BoltzTraP2 26.3.1", "known_error": "In our tests on 28 metals, its plasma frequencies missed the measured ones by 13% in the median and were mostly too high, most of all in the magnets Fe and FeSn, at 1.7 and 2.6 times the measured."}, "notes": ["BoltzTraP2 interpolated the bands from 1573 irreducible k-points. The sums over the Fermi surface are at 300 K, without spin–orbit coupling. The plasma frequency is Drude's, unscreened. All electrons are taken to have one mean free path λ, which isn't calculated. Correlations that make electrons heavier are left out."], "values": {"plasma_frequency_eV": 5.47, "rms_fermi_velocity_1e5_m_per_s": 6.18, "resistivity_times_mean_free_path_1e-16_ohm_m2": 11.1, "lowest_plasma_frequency_eV": 5.09, "highest_plasma_frequency_eV": 6.03, "resistivity_times_mean_free_path_along_best_axis_1e-16_ohm_m2": 9.68, "resistivity_times_mean_free_path_along_worst_axis_1e-16_ohm_m2": 12.8}, "structure": {"cell": {"a": 8.351, "b": 3.978, "c": 6.495, "beta": 105.17}, "sites": [["Pd", "2a", 0, 0, 0], ["Pd", "4i", 0.1343, 0, 0.4325], ["Pt", "4i", 0.3977, 0, 0.244], ["Ga", "4i", 0.3028, 0, 0.826]], "relaxed_in": "r²SCAN", "starting_structure": "a calculated one from the Alexandria database"}, "ground_state": {"method": "r²SCAN", "program": "dft", "energy_above_hull_meV_per_atom": 47, "magnetic_order": "none"}, "notes_on_the_results": {"notes": ["The plasma frequency is 6.03 eV at 2° from a, 5.23 along b and 5.09 at 2° from the normal to the ab plane, with a root mean square of 5.47. On their own k-mesh, these sums have 0.45 states per eV and atom at the Fermi level.", "The resistivity times λ is 9.68 × 10⁻¹⁶ Ω m² at 4° from a, 11.1 along b and 12.8 at 4° from the normal to the ab plane, with a harmonic mean of 11.1."]}, "run_times": {"this_property": ["r²SCAN single point with band energies, 6 runs (7 atoms, 400 k-points): from 9 s (bands at 199 k-points) to 14 s (bands at 786 k-points) on 16 vCPUs (AMD EPYC), summing to 68 s.", "BoltzTraP2, band interpolation and Boltzmann transport, 3 runs (7 atoms): from 8 s (4 bands, 199 irreducible k-points) to 18 s (5 bands, 1,573 irreducible k-points) on 4 vCPUs, summing to 36 s.", "Together these used 21 vCPU-minutes."]}}